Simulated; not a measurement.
{"formula": "SrZn2Sb2", "space_group": "P-3m1", "property": "plasma frequency and Fermi velocity", "method": {"name": "r²SCAN+rVV10", "program": "The DFT code and BoltzTraP2 26.3.1", "known_error": "In our tests on 28 metals, its plasma frequencies missed the measured ones by 13% in the median and were mostly too high, most of all in the magnets Fe and FeSn, at 1.7 and 2.6 times the measured."}, "caution": "Some of these results are doubtful; see the notes after them.", "values": {"plasma_frequency_eV": null, "rms_fermi_velocity_1e5_m_per_s": null, "resistivity_times_mean_free_path_1e-16_ohm_m2": null}, "structure": {"cell": {"a": 4.486, "c": 7.681}, "sites": [["Sr", "1a", 0, 0, 0], ["Zn", "2d", "1/3", "2/3", 0.3673], ["Sb", "2d", "1/3", "2/3", 0.7293]], "relaxed_in": "r²SCAN+rVV10", "starting_structure": "a measured one from the Crystallography Open Database"}, "ground_state": {"method": "r²SCAN+rVV10", "program": "dft", "energy_above_hull_meV_per_atom": 0, "magnetic_order": "none"}, "notes_on_the_results": {"notes": ["BoltzTraP2 interpolated the bands from 1325 irreducible k-points. The sums over the Fermi surface are at 300 K, without spin–orbit coupling. The plasma frequency is Drude's, unscreened. All electrons are taken to have one mean free path λ, which isn't calculated. Correlations that make electrons heavier are left out. The figures below failed a check, so they are only a guide, and aren't given as values.", "The plasma frequency is 0.35 eV in the ab plane and 0.13 along c, with a root mean square of 0.29. The root-mean-square velocity is 3.29 × 10⁵ m/s.", "The resistivity times λ is 1500 × 10⁻¹⁶ Ω m² in the ab plane and 7200 along c, with a harmonic mean of 2100. A product of over 999 isn't given as a value, since it is only rough, and the k-mesh's noise can make it far too low.", "With under 0.02 states per eV and atom at the Fermi level the sums are unsure, since the k-meshes may miss or misjudge such small pockets of carriers. The valence and conduction bands overlap by next to nothing, if at all, so the number of carriers depends strongly on the temperature.", "These figures aren't quite converged: between the two densest k-meshes that were used, the lowest, the middle and the highest plasma frequency differ by 0.01, 0.02 and 0.02 eV, and their root mean square by 5%.", "A plasma frequency under 0.2 eV may be mostly the k-mesh's noise.", "The remaining notes are on the crystal's structure and ground state.", "Learned potentials relaxed some other structures of this formula and put them higher, and DFT didn't calculate them, so one may still be lower.", "The ground state's bands, in r²SCAN+rVV10, touch or overlap only slightly, and that functional can close a real gap."]}, "run_times": {"this_property": ["r²SCAN+rVV10 single point with band energies (5 atoms, 375 k-points, bands at 76 k-points): 9 s on 4 vCPUs (AMD EPYC).", "r²SCAN+rVV10 single point with band energies, 6 runs (5 atoms, 375 k-points): from 4 s (bands at 202 k-points) to 14 s (bands at 1,325 k-points) on 16 vCPUs (AMD EPYC), summing to 41 s.", "BoltzTraP2, band interpolation and Boltzmann transport, 4 runs (5 atoms, 4 bands): from 3 s (76 irreducible k-points) to 13 s (1,325 irreducible k-points) on 4 vCPUs (Intel Xeon), summing to 22 s.", "Together these used 13 vCPU-minutes."]}}